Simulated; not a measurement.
{"formula": "KYb2F7", "space_group": "Cmmm", "property": "magnetic ground state among collinear orders", "method": {"name": "r²SCAN", "program": "dft", "known_error": "On compounds of Ce, Yb and the actinides in our tests, it told rightly whether a magnet has a net moment or is an antiferromagnet in 29 of 41, and gave moments to 30 of 43 that have no magnetic order."}, "notes": ["The moments are spins alone, and a site's is that within a sphere whose radius is about 0.4 of its atom's shortest bond.", "The values with spin–orbit coupling rest on a further run, with no atom moved and the spins started along c. All the others leave it out.", "A real form can lie above another if it is made at high pressure or temperature. DFT can also misrank two forms, as r²SCAN puts rutile above anatase, and hcp Co above bcc.", "r²SCAN binds trivalent Yb too weakly, by about 0.6 eV for each Yb atom beyond its usual error, and divalent YbCl₂ by 0.4, in our tests against measurement. It also puts Yb's filled 4f levels too high, which narrows the gap of a compound of divalent Yb or closes it.", "Beside the open 4f shell of trivalent Ce, Eu or Yb, the gap in r²SCAN usually opens at the 4f levels, and was 4 to 8 times too narrow in our tests on five oxides.", "With spin–orbit coupling a gap in r²SCAN is usually too narrow, so it needn't be nearer the real one than the gap without."], "caution": "Some of these results are doubtful; see the notes after them.", "structure": {"cell": {"a": 6.891, "b": 11.078, "c": 4.264}, "sites": [["K", "2a", 0, 0, 0], ["Yb", "4j", 0, 0.306, 0.5], ["F", "2c", 0.5, 0, 0.5], ["F", "4i", 0, 0.2907, 0], ["F", "8q", 0.1889, 0.1433, 0.5]], "relaxed_in": "r²SCAN", "starting_structure": "a measured one from the Crystallography Open Database"}, "values": {"magnetic_order": "ferromagnetic", "kind_of_order_is_decided_in_this_method": false, "net_moment_μB_per_formula_unit": 2.0, "magnetisation_T": 0.14, "site_moments_μB": {"Yb": 0.97}, "with_spin_orbit": {"sizes_of_spin_moments_μB": {"Yb": 0.89}, "net_spin_moment_μB_per_formula_unit": 1.84}, "without_it_on_the_same_k_points": {"sizes_of_spin_moments_μB": {"Yb": 0.97}, "net_spin_moment_μB_per_formula_unit": 2.0}, "list_of_orders": [{"order": "parallel spins", "energy_meV_per_magnetic_atom": 0}, {"order": "spins opposed in half of the Yb–Yb pairs at 3.66 Å, none at 4.26 Å and none at 4.30 Å", "energy_meV_per_magnetic_atom": 0.2}, {"order": "spins opposed in none of the Yb–Yb pairs at 3.66 Å, all at 4.26 Å and all at 4.30 Å", "energy_meV_per_magnetic_atom": 0.2}, {"order": "spins opposed in all of the Yb–Yb pairs at 3.66 Å, none at 4.26 Å and none at 4.30 Å", "energy_meV_per_magnetic_atom": 0.2}]}, "ground_state": {"method": "r²SCAN", "program": "dft", "energy_above_hull_meV_per_atom": 41}, "notes_on_the_results": {"notes": ["By their coarse meshes of k-points, the list's energies can be several meV off.", "The lowest orders that were compared lie within 1 meV per magnetic atom of each other, so in this method the crystal would order only below about 10 K, if at all, unless other pairs of spins couple more strongly.", "The crystal's relaxation began in space group P2 with 10 atoms in the primitive cell, and ended within 0.03 Å of the higher symmetry of space group Cmmm.", "The crystal lies 41 meV per atom above another structure of this formula, one built by analogy with a form of KTm₂F₇, in space group C2/m, which is not calculated here and has a learned potentials' estimate. Such an estimate is often off by about 20 meV per atom. The estimate rests on a structure that a learned potential relaxed, and DFT didn't.", "One compound that might be among its lowest competing phases, KYbF₄ (space group P3_2, with 108 atoms in its primitive cell), went uncalculated, so the energy above the hull may be too low.", "The magnetic order is undecided, since the lowest states are too close to rank with confidence. One of them has opposed spins and no net moment, and the values are for another. The pairs that F bridges at over 140° are Yb–F–Yb at 4.26 Å (171°) and 4.30 Å (180°).", "This is the lowest state found from 13 collinear starts. The list's distances and energies, per Yb, are from rougher runs with fewer k-points, on the structure relaxed from parallel spins. With the two compared states relaxed and with the full k-points, the best other state lies 0.1 meV per Yb higher. In the rougher runs, an opposed order at +0.2 meV per Yb has a gap in r²SCAN that is 0.13 eV wider than parallel spins'. The list leaves out further states, from +0.2 up."]}}